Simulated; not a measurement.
{"formula": "Na6ZnBr8", "space_group": "Fm-3m", "property": "relaxed structure and formation energy", "method": {"name": "r²SCAN+rVV10", "program": "dft", "known_error": "On compounds with a large volume per atom in our tests, it missed measured formation enthalpies by 0.06 eV per atom and volumes by 1.7% on average. Its competing phases and elements may have used any of our builds. Put on one zero, their energies agreed within 0.13 meV per atom in nine of ten, but about one magnetic run in fifty ended in another state."}, "notes": ["A learned potential took the relaxation's first steps, and DFT finished it. No distortion of lower symmetry was looked for, except any that an order of spins or orbitals brings, so the crystal may be unstable against one.", "The hull is built from a list of measured and predicted phases of these elements, in the same method. Most of those were relaxed by a learned potential and then loosely by DFT, which in a few left the potential's cell as it was.", "A label such as Br1 counts that element's sites, in the structure's order.", "The formation energy is relative to bcc Na, hcp Zn and solid Br₂.", "Our list of phases has no other structure of this formula, so none was compared.", "The gap of a halide in r²SCAN+rVV10 is typically 25 to 35% too narrow, by our tests."], "structure": {"cell": {"a": 11.682}, "sites": [["Na", "24d", 0, 0.25, 0.25], ["Zn", "4a", 0, 0, 0], ["Br", "8c", 0.25, 0.25, 0.25], ["Br", "24e", 0.2275, 0, 0]], "relaxed_in": "r²SCAN+rVV10", "before_relaxation": {"source": "a calculated one, made by putting other elements into a structure from the Materials Project or the Crystallography Open Database and relaxing it with the learned potential PET-OMat", "space_group": "Fm-3m", "cell": {"a": 11.988}, "sites": [["Na", "24d", 0, 0.25, 0.25], ["Zn", "4a", 0, 0, 0], ["Br", "8c", 0.25, 0.25, 0.25], ["Br", "24e", 0.2243, 0, 0]]}}, "values": {"formation_energy_eV_per_atom": -1.622, "energy_above_hull_meV_per_atom": 21, "cohesive_energy_eV_per_atom": 2.98, "band_gap_eV": 4.0, "gap_is_direct": true, "least_direct_gap_eV": 4.0, "density_g_per_cm3": 3.51, "volume_Å3_per_atom": 26.57, "magnetic_order": "none", "dimensions_of_bonding": 3, "is_polar": false, "nearest_neighbours_Å": {"Zn–Br": 2.66, "Na–Br": 2.92}, "neighbours": {"Na": "6 Br (2 at 2.92 and 4 at 2.93 Å) [NaBr₆ octahedron, angles 80 to 100°]", "Zn": "6 Br at 2.66 Å [ZnBr₆ octahedron]", "Br1": "6 Na at 2.92 Å", "Br2": "1 Zn at 2.66 Å and 4 Na at 2.93 Å"}, "lowest_mixture_of_other_formulas": [{"formula": "NaBr", "space_group": "Fm-3m", "share_of_atoms": 0.533, "formation_energy_eV_per_atom": -1.8, "structure_is_from": "the Materials Project"}, {"formula": "Na2ZnBr4", "space_group": "Pnma", "share_of_atoms": 0.467, "formation_energy_eV_per_atom": -1.464, "structure_is_from": "the Materials Project"}], "energy_above_that_mixture_meV_per_atom": 21}, "notes_on_the_results": {"notes": ["Through its 6 Br, Na shares edges with 8 Na and 2 Zn, and corners with 6 Na (Na–Br–Na 170 to 180°). Through its 6 Br, Zn shares edges with 12 Na.", "No moments survive from a start with parallel spins.", "The band gap is direct, at Γ."]}, "run_times": {"relaxation_and_ground_state": ["The learned potential PET-MAD, first guess at the structure, which DFT may not use (15 atoms): 13 s on 4 vCPUs (AMD EPYC).", "r²SCAN+rVV10 single point, 2 runs (15 atoms): 5 s (3×3×3 k-mesh, spin-polarised) and 7 s (5×5×5 k-mesh) on 4 vCPUs (Intel Xeon 6975P-C).", "r²SCAN+rVV10 relaxation (15 atoms, 3×3×3 k-mesh, 5 steps): 7 s on 4 vCPUs (Intel Xeon 6975P-C).", "r²SCAN+rVV10 single point with band energies, 2 runs (15 atoms, 3×3×3 k-mesh): 4 s (bands at 2 k-points) and 12 s (bands at 22 k-points) on 4 vCPUs (Intel Xeon 6975P-C).", "Together these used 3.2 vCPU-minutes."]}}